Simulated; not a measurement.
{"formula": "BaTi6O13", "space_group": "P-1", "property": "refractive index and optical absorption", "method": {"name": "r²SCAN by independent particles, moved to HSE06's gap, without excitons, local fields, phonons or spin–orbit coupling", "program": "dft", "known_error": "In our tests on 54 crystals with direct gaps over 1.2 eV, it missed the refractive index measured below the gap by 3% on average, while Abbe numbers were about a quarter too high, and absorption near the edge was often only half the measured."}, "notes": ["The onsets share the error of HSE06's gap. In our tests on 35 oxides of early transition metals to which it gave over 4 eV, HSE06's gap was always wider than the measured one, mostly an edge of absorption, by 1.0 eV on average.", "Coordinates of k are in the reciprocal axes of the conventional cell.", "The remaining notes are on the crystal's structure and ground state.", "In a wide-gap oxide of Ti, V, Nb, Ta, Mo or W, the gap in r²SCAN is typically 0 to 15% below the measured edge of absorption, by our tests."], "values": {"refractive_index_at_long_wavelengths": 2.27, "electronic_permittivity": 5.13, "refractive_index_at_589_nm": 2.35, "refractive_index_at_589_nm_by_polarisation": {"at 33° from c": 2.32, "at 50° from a": 2.33, "at 58° from b": 2.39}, "birefringence_at_long_wavelengths": 0.056, "birefringence_at_589_nm": 0.062, "abbe_number": 21, "onset_of_direct_absorption_at_1_per_μm_eV": 4.43, "onset_above_band_gap_eV": 0.12, "onset_of_direct_absorption_at_10_per_μm_eV": 4.59, "direct_absorption_at_589_nm_per_μm": 0, "efficiency_of_an_ideal_solar_cell_0.5_μm_thick_by_direct_absorption_percent": 0.0}, "structure": {"cell": {"a": 7.481, "b": 7.538, "c": 9.893, "alpha": 72.44, "beta": 74.54, "gamma": 60.99}, "sites": [["Ba", "2i", 0.1756, 0.0313, 0.1307], ["Ti", "2i", 0.092, 0.1554, 0.503], ["Ti", "2i", 0.1812, 0.3716, 0.7517], ["Ti", "2i", 0.255, 0.5079, 0.2793], ["Ti", "2i", 0.2907, 0.5411, 0.981], ["Ti", "2i", 0.3691, 0.7247, 0.5029], ["Ti", "2i", 0.4218, 0.9165, 0.7682], ["O", "2i", 0.0472, 0.4147, 0.3743], ["O", "2i", 0.0628, 0.6754, 0.1405], ["O", "2i", 0.1017, 0.8739, 0.5995], ["O", "2i", 0.1301, 0.5421, 0.8721], ["O", "2i", 0.1909, 0.7116, 0.3767], ["O", "2i", 0.2236, 0.1513, 0.6397], ["O", "2i", 0.2406, 0.8288, 0.8905], ["O", "2i", 0.3317, 0.9899, 0.3875], ["O", "2i", 0.3442, 0.2924, 0.1395], ["O", "2i", 0.3734, 0.1309, 0.853], ["O", "2i", 0.3817, 0.4457, 0.6092], ["O", "2i", 0.4446, 0.5827, 0.117], ["O", "2i", 0.4827, 0.2763, 0.3665]], "relaxed_in": "r²SCAN", "starting_structure": "a measured one from the Crystallography Open Database"}, "ground_state": {"method": "r²SCAN", "program": "dft", "energy_above_hull_meV_per_atom": 1, "magnetic_order": "none"}, "notes_on_the_results": {"notes": ["Every transition is moved up by 1.17 eV, which makes the least direct gap 4.33 eV, as in HSE06. The band gap in HSE06 is 4.31 eV, and without phonons nothing is absorbed between the two.", "The transition across r²SCAN's least direct gap, at the zone-boundary point k = (0, 0, 0.5), is forbidden or nearly so: its Kane energy 2|p|²/m is under 0.01 eV. The first transition at that point whose mean Kane energy is 1 eV or more lies 0.71 eV higher.", "The polarisations' onsets lie close together: their spread, from where one reaches 1 per μm to where all do, is 0.06 eV.", "Up to 11 eV, the mean ε₂, smoothed, has peaks of 8.3 at 5.7 eV and 6.7 at 9.0 eV."]}, "run_times": {"this_property": ["HSE06 single point with band energies (40 atoms, 18 k-points, bands at 4 k-points): 3.7 min on 16 vCPUs (AMD EPYC).", "r²SCAN single point with independent-particle optics, 2 runs (40 atoms, 48 k-points): 29 s (1 k-point for the optics, 129 empty bands) and 17 min (176 empty bands) on 16 vCPUs (AMD EPYC).", "Together these used 5.7 vCPU-hours."]}}